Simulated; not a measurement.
{"material": "amorphous SiO₂/largely crystalline HfO₂ with an oxide layer of 50% Eu and 50% Rb", "family": "dipole layers between amorphous silica and largely crystalline hafnia", "design": {"dopant": "Eu", "codopant": "Rb", "share": 50}, "added_cations_1e14_per_cm2": {"Eu": 3.63, "Rb": 3.63}, "method": "Learned potentials made this structure. NEP89 quenched the two films, and PET-MAD relaxed them, and then, with every mass set to 25 u, melted the middle of the stack at 5000 K, held it at 3200 K for 4.5 ps, cooled it to 1400 K in 9 ps and then to 100 K, and relaxed it. r²SCAN in VASP at 420 eV (PAW, Γ point, dipole correction) then relaxed it for up to 12 steps, towards 0.12 eV/Å. Atoms tagged 0 stayed where the potentials put them, and those tagged 2 moved as one body. A threshold shift is the vacuum step of a blank, which is the same stack with a layer of HfO₂, less this stack's. The learned potential is poor for open 4f shells, so it melted Y in place of Eu, and only the DFT relaxation tells the two apart. There Eu is trivalent, with its 4f electrons held in the core, so their levels are left out of the gap. Our DFT code has no PAW file of Eu, Gd or Yb with 4f in the core, so VASP calculated these cells. The undoped ones are our DFT code's.", "check_against_measurements": "This method missed its check: for six elements, differences between mean shifts were 0.32 V off, where 0.25 was allowed and predicting no change gives 0.44. That supports a large change's direction, and not its size. The other quantities are unchecked. No measured shift was compared for Eu. No measured shift was compared for Rb.", "limits": "There is no silicon channel, gate metal or fixed charge, and the layer was put at the interface by hand. The potentials have no explicit long-range electrostatics. PET-MAD's energies favour large dipoles more than r²SCAN's do, so it probably exaggerates differences between layers. The slab's free faces can set its gap. The melt's height is fixed by an assumed volume for each oxide, which the added thickness mostly repeats.", "note": "This is one small glass. Its step scatters from glass to glass by 0.6 to 1.2 V, depending on the layer, so only the mean of many is a prediction. A state's shares are of its weight inside VASP's PAW spheres, and another division would give other shares.", "zero_of_the_shifts": "The blank only adds HfO₂ to HfO₂, which should shift nothing, yet its vacuum step lies 0.26 ± 0.05 V from that of the stack with no layer, for an unknown cause. So the zero of these shifts is unsure by about that much, and those from the blank were mostly more negative than the measured ones.", "threshold_shift_of_all_cells_V": {"mean": -1.35, "standard_error": 0.097, "cells": 124, "mean_from_the_stack_with_no_layer": -1.085}, "r2SCAN": {"vacuum_step_hafnia_less_silica_eV": -0.511, "slab_gap_eV": 4.052, "highest_filled_state_shares": {"O": 0.89, "Si": 0.0, "Hf": 0.07, "Eu": 0.03, "Rb": 0.01}, "lowest_empty_state_shares": {"O": 0.25, "Si": 0.04, "Hf": 0.36, "Eu": 0.31, "Rb": 0.03}, "threshold_shift_V": -0.871, "largest_force_left_eV_per_angstrom": 0.251, "dopants": {"Eu": {"effective_coordination_number": 4.69, "oxygen_bond_angstrom": 2.257, "share_of_its_oxygens_on_Si": 0.28, "share_of_its_oxygens_on_Hf": 0.72}, "Rb": {"effective_coordination_number": 7.27, "oxygen_bond_angstrom": 3.006, "share_of_its_oxygens_on_Si": 0.76, "share_of_its_oxygens_on_Hf": 0.24}}, "Si_O_Si_bridges": 45, "oxygens_on_one_Si": 6, "O_O_bonds": 0}, "structure_from_the_learned_potentials": {"cell_angstrom": [10.5, 10.5, 30.0], "elements": "O O O O O O O O Si O Si O O O Si O Si O O Si O Si O O Si Si Si O O O Si O O O Si O Si O O O Si O O O O O O O O Si Si Si Si O Si O O O O Si O O Si O Si O Si O O O Si Si Hf O O Hf Hf O O O O Hf O O O O O Hf O Hf O O O O Hf O O Hf O Hf O Hf O O O O O O Hf O O O O Hf Hf Hf O Hf O O Hf O O O Hf O Hf O O O Hf Hf O O Hf O Hf O O O Hf O Hf O Eu Eu O Eu Rb O O O Rb O Rb Eu O Rb O O", "tags": "0010101011011011001010000001111001010101011010001010001011110011101010112121222212122121111211212112121222112222121121221121221221221121111212111111111111111111", "positions_angstrom": [[5.346, 7.885, 5.816], [6.791, 5.822, 6.217], [3.047, 10.273, 12.898], [0.037, 2.566, 7.032], [9.126, 5.916, 12.534], [3.437, 4.273, 8.451], [2.938, 8.089, 14.468], [1.665, 0.792, 6.064], [4.626, 10.473, 13.289], [7.589, 10.126, 10.794], [1.586, 2.216, 6.826], [7.293, 4.893, 10.251], [5.46, 9.517, 12.254], [2.336, 8.826, 7.562], [8.435, 0.508, 9.68], [1.849, 3.703, 10.263], [7.77, 0.373, 6.665], [4.191, 5.452, 6.192], [5.278, 3.81, 11.349], [1.474, 7.513, 8.039], [9.818, 0.569, 16.707], [8.383, 5.905, 6.486], [7.542, 0.557, 8.26], [5.347, 9.317, 8.012], [9.937, 8.491, 6.276], [5.214, 8.133, 9.127], [2.143, 9.734, 6.201], [1.071, 5.312, 12.209], [6.512, 5.763, 12.626], [3.881, 8.263, 10.037], [8.722, 2.306, 12.197], [5.153, 6.782, 8.212], [8.458, 3.424, 8.351], [3.062, 3.475, 12.482], [2.932, 2.97, 9.266], [4.908, 1.529, 12.768], [5.375, 6.476, 6.615], [0.724, 9.44, 13.785], [8.534, 5.994, 8.111], [3.292, 5.872, 11.136], [9.028, 3.075, 6.853], [8.527, 1.882, 10.632], [9.835, 5.02, 10.163], [8.937, 9.77, 6.366], [2.018, 8.108, 11.939], [9.098, 7.178, 5.739], [3.725, 9.862, 5.76], [1.899, 6.135, 7.259], [9.853, 10.422, 9.404], [8.52, 4.809, 9.222], [6.746, 8.973, 11.488], [2.922, 4.879, 7.02], [5.168, 9.394, 6.384], [10.449, 7.977, 7.73], [7.778, 6.628, 13.185], [0.84, 8.941, 5.497], [6.39, 8.002, 10.213], [9.039, 1.283, 13.367], [7.94, 6.629, 14.747], [2.358, 4.602, 11.54], [6.382, 10.398, 5.951], [2.355, 1.893, 8.212], [2.755, 7.356, 10.736], [3.819, 2.084, 10.313], [6.678, 4.463, 11.687], [8.192, 1.866, 6.157], [4.3, 2.635, 11.797], [2.261, 3.598, 6.228], [1.592, 7.198, 9.604], [8.988, 4.465, 6.002], [2.188, 8.945, 13.357], [10.077, 4.866, 11.768], [3.894, 2.454, 24.078], [6.411, 2.262, 18.941], [2.605, 4.207, 24.448], [5.693, 7.675, 19.07], [1.229, 4.206, 22.978], [0.106, 9.456, 22.681], [7.886, 5.949, 22.487], [7.881, 9.451, 22.487], [3.943, 4.099, 20.625], [3.891, 9.454, 24.079], [1.766, 8.035, 17.225], [5.36, 5.955, 22.68], [5.045, 7.704, 24.499], [6.664, 4.173, 20.758], [2.633, 9.454, 22.495], [5.412, 4.16, 18.985], [4.392, 6.141, 19.274], [2.848, 1.465, 17.393], [2.005, 1.542, 15.666], [7.851, 7.703, 24.439], [6.725, 0.666, 20.909], [6.957, 9.437, 18.897], [1.228, 7.707, 22.98], [4.507, 0.316, 17.428], [2.6, 0.704, 24.45], [2.561, 9.731, 20.282], [6.028, 4.371, 17.091], [3.896, 5.954, 24.076], [9.187, 4.24, 20.454], [6.48, 4.206, 22.973], [3.916, 0.884, 20.392], [10.291, 7.707, 24.503], [5.047, 4.205, 24.5], [2.603, 7.707, 24.451], [4.325, 9.047, 19.528], [1.343, 2.39, 18.644], [9.139, 9.454, 24.071], [2.636, 5.958, 22.494], [0.109, 2.457, 22.682], [5.355, 9.457, 22.683], [1.407, 4.16, 20.835], [9.141, 2.456, 24.071], [5.523, 0.434, 19.261], [10.359, 0.784, 18.577], [5.042, 0.706, 24.502], [2.684, 2.547, 20.346], [7.849, 0.707, 24.436], [10.29, 0.705, 24.5], [0.474, 7.508, 18.56], [9.95, 9.291, 18.901], [7.852, 4.208, 24.448], [9.381, 7.459, 20.421], [6.472, 0.706, 22.97], [7.883, 2.463, 22.488], [8.386, 9.311, 20.352], [0.112, 5.957, 22.687], [10.294, 4.204, 24.502], [1.395, 0.785, 20.887], [1.226, 0.706, 22.978], [9.141, 5.953, 24.074], [9.169, 0.699, 20.334], [4.917, 10.182, 14.807], [6.475, 7.706, 22.97], [6.774, 7.692, 20.871], [2.759, 5.775, 20.382], [3.819, 2.904, 18.45], [1.778, 7.801, 20.528], [2.634, 2.452, 22.496], [8.144, 5.923, 20.481], [5.357, 2.457, 22.682], [7.993, 2.429, 20.278], [9.624, 6.133, 17.786], [7.224, 6.049, 16.714], [0.17, 0.745, 14.827], [7.674, 8.103, 12.501], [0.04, 4.198, 18.808], [1.206, 0.769, 10.98], [7.504, 3.351, 12.526], [9.139, 2.491, 18.558], [1.572, 5.763, 18.825], [0.406, 6.803, 15.029], [1.934, 10.455, 18.439], [6.92, 1.628, 16.009], [3.846, 8.794, 16.315], [10.03, 3.323, 12.204], [9.626, 8.004, 10.438], [6.98, 6.019, 18.878], [5.608, 7.62, 17.049]]}, "structure_after_r2SCAN": {"cell_angstrom": [10.5, 10.5, 30.0], "elements": "O O O O O O O O Si O Si O O O Si O Si O O Si O Si O O Si Si Si O O O Si O O O Si O Si O O O Si O O O O O O O O Si Si Si Si O Si O O O O Si O O Si O Si O Si O O O Si Si Hf O O Hf Hf O O O O Hf O O O O O Hf O Hf O O O O Hf O O Hf O Hf O Hf O O O O O O Hf O O O O Hf Hf Hf O Hf O O Hf O O O Hf O Hf O O O Hf Hf O O Hf O Hf O O O Hf O Hf O Eu Eu O Eu Rb O O O Rb O Rb Eu O Rb O O", "tags": "0010101011011011001010000001111001010101011010001010001011110011101010112121222212122121111211212112121222112222121121221121221221221121111212111111111111111111", "positions_angstrom": [[5.346, 7.885, 5.816], [6.791, 5.822, 6.217], [3.014, 10.228, 12.803], [0.037, 2.566, 7.032], [9.086, 5.923, 12.551], [3.437, 4.273, 8.451], [2.712, 8.152, 14.49], [1.665, 0.792, 6.064], [4.565, 10.488, 13.261], [7.63, 10.143, 10.778], [1.586, 2.216, 6.826], [7.272, 4.882, 10.229], [5.496, 9.56, 12.281], [2.336, 8.826, 7.562], [8.426, 0.576, 9.678], [1.831, 3.709, 10.245], [7.77, 0.373, 6.665], [4.191, 5.452, 6.192], [5.223, 3.84, 11.34], [1.474, 7.513, 8.039], [9.238, 0.91, 16.767], [8.383, 5.905, 6.486], [7.542, 0.557, 8.26], [5.347, 9.317, 8.012], [9.937, 8.491, 6.276], [5.214, 8.133, 9.127], [2.143, 9.734, 6.201], [1.034, 5.289, 12.208], [6.459, 5.845, 12.553], [3.883, 8.251, 10.034], [8.595, 2.347, 12.187], [5.153, 6.782, 8.212], [8.458, 3.424, 8.351], [3.022, 3.477, 12.483], [2.932, 2.97, 9.266], [4.869, 1.541, 12.757], [5.375, 6.476, 6.615], [0.58, 9.479, 13.555], [8.534, 5.994, 8.111], [3.28, 5.854, 11.135], [9.028, 3.075, 6.853], [8.393, 1.956, 10.616], [9.82, 5.041, 10.171], [8.937, 9.77, 6.366], [1.995, 8.053, 11.918], [9.098, 7.178, 5.739], [3.725, 9.862, 5.76], [1.899, 6.135, 7.259], [9.889, 10.591, 9.416], [8.52, 4.809, 9.222], [6.76, 9.014, 11.473], [2.922, 4.879, 7.02], [5.168, 9.394, 6.384], [10.449, 7.977, 7.73], [7.735, 6.669, 13.156], [0.84, 8.941, 5.497], [6.398, 8.042, 10.202], [8.87, 1.266, 13.306], [7.822, 6.69, 14.722], [2.327, 4.601, 11.533], [6.382, 10.398, 5.951], [2.355, 1.893, 8.212], [2.76, 7.338, 10.723], [3.804, 2.084, 10.314], [6.618, 4.511, 11.661], [8.192, 1.866, 6.157], [4.268, 2.648, 11.794], [2.261, 3.598, 6.228], [1.602, 7.173, 9.591], [8.988, 4.465, 6.002], [2.067, 8.962, 13.285], [10.03, 4.876, 11.777], [3.207, 2.864, 23.981], [5.754, 2.673, 18.884], [1.918, 4.617, 24.351], [5.072, 8.059, 19.028], [0.541, 4.616, 22.882], [-0.581, 9.866, 22.585], [7.199, 6.359, 22.391], [7.194, 9.861, 22.39], [3.285, 4.522, 20.54], [3.204, 9.864, 23.982], [0.936, 8.514, 16.99], [4.672, 6.365, 22.584], [4.358, 8.114, 24.403], [5.994, 4.582, 20.682], [1.945, 9.864, 22.399], [4.768, 4.569, 18.896], [3.745, 6.568, 19.207], [2.246, 1.845, 17.35], [1.572, 1.659, 15.558], [7.163, 8.113, 24.343], [6.043, 1.09, 20.836], [6.324, 9.84, 18.861], [0.541, 8.117, 22.883], [3.949, 0.819, 17.343], [1.913, 1.114, 24.353], [1.941, 10.139, 20.201], [5.43, 4.767, 17.027], [3.209, 6.364, 23.979], [8.507, 4.629, 20.393], [5.792, 4.615, 22.876], [3.259, 1.3, 20.275], [9.604, 8.117, 24.407], [4.36, 4.614, 24.404], [1.915, 8.117, 24.355], [3.668, 9.463, 19.337], [0.733, 2.763, 18.567], [8.452, 9.864, 23.974], [1.949, 6.368, 22.398], [-0.578, 2.866, 22.585], [4.668, 9.866, 22.586], [0.756, 4.585, 20.724], [8.454, 2.865, 23.975], [4.898, 0.834, 19.194], [9.756, 1.18, 18.628], [4.355, 1.115, 24.406], [2.052, 2.978, 20.275], [7.162, 1.117, 24.339], [9.602, 1.115, 24.403], [-0.179, 7.938, 18.446], [9.355, 9.698, 18.938], [7.165, 4.617, 24.352], [8.709, 7.846, 20.365], [5.785, 1.116, 22.874], [7.196, 2.873, 22.391], [7.75, 9.705, 20.311], [-0.576, 6.367, 22.59], [9.606, 4.613, 24.405], [0.729, 1.181, 20.77], [0.539, 1.116, 22.881], [8.454, 6.363, 23.977], [8.491, 1.097, 20.314], [4.746, 10.275, 14.809], [5.788, 8.116, 22.873], [6.112, 8.095, 20.804], [2.103, 6.198, 20.287], [3.166, 3.363, 18.345], [1.16, 8.214, 20.418], [1.947, 2.862, 22.4], [7.484, 6.315, 20.418], [4.669, 2.866, 22.586], [7.326, 2.829, 20.218], [8.955, 6.568, 17.738], [6.695, 6.456, 16.627], [-0.226, 0.564, 14.942], [7.703, 8.144, 12.468], [-0.608, 4.611, 18.723], [1.074, 0.983, 11.209], [7.418, 3.42, 12.55], [8.494, 2.843, 18.529], [0.963, 6.23, 18.69], [0.336, 6.666, 15.088], [1.352, 10.817, 18.363], [6.47, 2.031, 16.025], [3.327, 9.226, 16.33], [9.928, 3.334, 12.202], [9.836, 8.216, 10.674], [6.322, 6.411, 18.826], [5.063, 8.019, 17.024]]}, "run_times": ["melt and quench of 2 cells with the learned potential PET-MAD, 64 runs (160 atoms): 1,997 to 6,272 s each on 4 vCPUs (AMD EPYC, Intel Xeon).", "r²SCAN relaxation in VASP, 124 runs (160 atoms): 859 to 5,820 s each on 16 vCPUs (AMD EPYC, Intel Xeon).", "HSE06 single point in VASP, 4 runs (160 atoms): 1,174 to 1,704 s each on 16 vCPUs (AMD EPYC).", "r²SCAN relaxation in VASP, with no result as it passed its time limit: 24,004 s on 16 vCPUs (AMD EPYC)."]}